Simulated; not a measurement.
{"formula": "Hg2NiPoO6", "space_group": "R-3", "property": "relaxed structure and formation energy", "method": {"name": "r²SCAN+U (U = 2.4 eV on Ni)", "program": "our DFT code", "known_error": "On oxides and halides with a U in our tests, it missed measured formation enthalpies by 0.03 eV per atom and volumes by 1% on average."}, "notes": ["DFT took every step of the relaxation. No distortion of lower symmetry was looked for, except any that an order of spins or orbitals brings, so the crystal may be unstable against one.", "The values with spin–orbit coupling rest on a further run, with no atom moved and the spins started along c. All the others leave it out. In our tests on six compounds, our DFT code and VASP differed by 0.01 eV per atom on average in the coupling's effect on the formation energy.", "The hull is built from a list of measured and predicted phases of these elements, in the same method. Most of those were relaxed by a learned potential and then loosely by DFT, which in a few left the potential's cell as it was.", "The energies of the metals with a U, and of O₂, F₂ and Cl₂, each have a shift that is fitted to measured formation enthalpies.", "The density takes Po's mass number as 209.", "Through its 9 O, Hg shares faces with 1 Ni and 1 Po, edges with 6 Hg, 3 Ni and 3 Po, and corners with 6 Hg. Through its 6 O, Ni shares faces with 2 Hg, edges with 6 Hg, and corners with 6 Po. Through its 6 O, Po shares faces with 2 Hg, edges with 6 Hg, and corners with 6 Ni.", "Our list of phases has no other structure of this formula, so none was compared.", "Nearly all the compounds of Po from which the hull is built are copies of like elements' compounds, so a missing competing phase is likelier than usual.", "Polonium has no stable isotope, so this crystal is radioactive.", "r²SCAN+U can choose the wrong magnetic order, or give one to a crystal that really has none."], "caution": "Some of these results are doubtful; see the notes after them.", "values": {"formation_energy_eV_per_atom": -0.722, "energy_above_hull_meV_per_atom": 75, "band_gap_eV": 0.0, "states_at_fermi_level_per_eV_per_atom": 0.02, "unenhanced_sommerfeld_coefficient_mJ_per_K2_per_mol_of_atoms": 0.05, "density_g_per_cm3": 10.1, "volume_Å3_per_atom": 12.58, "magnetic_order": "antiferromagnetic", "kind_of_order_is_decided_in_this_method": true, "net_moment_μB_per_formula_unit": 0.0, "formation_energy_with_spin_orbit_eV_per_atom": -0.646, "band_gap_with_spin_orbit_eV": 0.0, "states_at_fermi_level_with_spin_orbit_per_eV_per_atom": 0.02, "dimensions_of_bonding": 3, "is_polar": false, "nearest_neighbours_Å": {"Ni–O": 2.07, "Po–O": 2.07, "Hg–O": 2.21}, "neighbours": {"Hg": "9 O (3 at 2.21, 3 at 2.87 and 3 at 2.91 Å) [HgO₃ trigonal plane; 3 more O at 3.38 Å]", "Ni": "6 O at 2.07 Å [NiO₆ octahedron]", "Po": "6 O at 2.07 Å [PoO₆ octahedron]", "O": "1 Po at 2.07 Å, 1 Ni at 2.07 Å and 3 Hg (1 at 2.21, 1 at 2.87 and 1 at 2.91 Å)"}, "shortest_distances_of_other_pairs_Å": {"Hg–Ni": 3.43, "Hg–Po": 3.43, "Hg–Hg": 3.97, "Ni–Po": 3.98}, "lowest_mixture_of_other_formulas": [{"formula": "HgO", "space_group": "Pnma", "share_of_atoms": 0.4, "formation_energy_eV_per_atom": -0.477, "structure_is_from": "the Materials Project"}, {"formula": "PoO2", "space_group": "Pbca", "share_of_atoms": 0.3, "formation_energy_eV_per_atom": -1.189, "structure_is_by_analogy": true}, {"formula": "Ni7O8", "space_group": "Fm-3m", "share_of_atoms": 0.214, "formation_energy_eV_per_atom": -1.166, "structure_is_from": "our own calculations"}, {"formula": "O2", "share_of_atoms": 0.086}], "energy_above_that_mixture_meV_per_atom": 75}, "structure": {"cell": {"a": 5.591, "c": 13.941}, "sites": [["Hg", "6c", 0, 0, 0.2506], ["Ni", "3a", 0, 0, 0], ["Po", "3b", 0, 0, 0.5], ["O", "18f", 0.0019, 0.3967, 0.2508]], "relaxed_in": "r²SCAN+U (U = 2.4 eV on Ni)", "before_relaxation": {"source": "a guess, made by putting other elements into another crystal's structure, with its cell estimated from like compounds, by learned potentials and a fit to DFT's volumes", "space_group": "R-3", "cell": {"a": 5.588, "c": 13.898}, "sites": [["Hg", "6c", 0, 0, 0.2499], ["Ni", "3a", 0, 0, 0], ["Po", "3b", 0, 0, 0.5], ["O", "18f", 0.0151, 0.4157, 0.2482]]}}, "notes_on_the_results": {"notes": ["The states at the Fermi level are averaged over about 0.1 eV. Its bands overlap so little that this average may be what gives it most of them, so they and the Sommerfeld coefficient are only rough.", "The formation energy is relative to solid Hg, Ni's fitted energy, simple cubic Po and O₂'s fitted energy.", "The PoO₂ in the mixture lies 73 meV per atom below a measured form, which is in space group Fm-3m (COD 1534201).", "The relaxed crystal is itself among the listed phases, one built by analogy with a form of Hg₂NiTeO₆.", "In its magnetic order, a distortion shifts atoms by up to 0.01 Å, which is averaged out in the structure that is given.", "Occupations of the d shells' natural orbitals, out of 1 for each spin, with U = 2.4 eV on Ni: Ni, majority 1.00 × 3, 0.98, 0.97 and minority 1.00, 0.99 × 2, 0.14, 0.13.", "The electrons with a U may settle in several states, and this is the lowest that a search found in this cell.", "Any gap is under 0.05 eV, as the valence and conduction bands touch or nearly do.", "With spin–orbit coupling any gap is at most 0.02 eV.", "The crystal comes out as a metal with its U, which suits insulators: a U favours moments, and an order of charges or orbitals that would open a gap can be missed."]}, "run_times": {"relaxation_and_ground_state": ["Our DFT code, r²SCAN+U single point, 6 runs: from 16 s (10 atoms, 6×6×6 k-mesh, light settings) to 42 s (20 atoms, 24 k-points, spin-polarised, light settings) on 4 vCPUs (Intel Xeon), summing to 2.9 min.", "Our DFT code, r²SCAN+U single point, 7 runs (spin-polarised): from 7 s (20 atoms, 108 k-points, light settings) to 3.5 min (20 atoms, 392 k-points) on 16 vCPUs, summing to 7.2 min.", "Our DFT code, r²SCAN+U search for the lowest filling of the orbitals, 2 runs (spin-polarised, light settings): 26 s (20 atoms, 12 k-points) and 42 s (10 atoms, 3×3×3 k-mesh) on 4 vCPUs (Intel Xeon).", "Our DFT code, r²SCAN+U relaxation, 4 runs: from 41 s (10 atoms, 7×7×7 k-mesh, 12 steps) to 8.2 min (20 atoms, 150 k-points, spin-polarised, 8 steps) on 16 vCPUs, summing to 11 min.", "Our DFT code, r²SCAN+U single point with band energies, 3 runs (20 atoms, 392 k-points, spin-polarised): from 3.5 min (bands at 22 k-points) to 6.5 min (bands at 455 k-points) on 16 vCPUs (Intel Xeon), summing to 14 min.", "Our DFT code, r²SCAN+U single point with density of states (20 atoms, 72 k-points, 576-point k-mesh for the density of states, spin-polarised): 2.8 min on 16 vCPUs (Intel Xeon).", "Our DFT code, r²SCAN+U+SOC single point with density of states (20 atoms, 72 k-points, 576-point k-mesh for the density of states): 13 min on 32 vCPUs (Intel Xeon).", "Our DFT code, r²SCAN+U+SOC single point with band energies (20 atoms, 72 k-points, bands at 16 k-points): 8.3 min on 16 vCPUs (Intel Xeon).", "Together these used 19 vCPU-hours."]}}